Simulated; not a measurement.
{"series": "The ions of WO2(OMe)ₙ, in the gas", "what_changes": "the number of OMe ligands, n", "about": "These values are gathered from the members' own records, and the series may have further members that aren't given here. A pair of members is compared in the methods that have both. The methods disagree on it if two put it in opposite orders, each by more than any stated margin, and it's otherwise too close to tell if one is within that margin. Signs are counted likewise. A percentage is null where the mean size is within the margin. Agreement between methods doesn't show that they're right.", "quantities": [{"quantity": "the vertical ionisation energy, in eV", "methods_and_checks": ["Single points in PySCF, in a triple-zeta basis with diffuse functions (quadruple zeta for CCSD(T)), on ωB97X-D3(BJ) structures, with a shared spin–orbit shift and, unless the value is vertical, zero-point energy. A member may never have been made. The check that follows covers only the members that are marked as within it. On 24 measured vertical ionisation energies of transition metals' compounds (d⁰ and d¹⁰ halides and oxides, metallocenes and two carbonyls), ωB97M-V is off by a mean of 0.22 eV (2.3%), which passes the limit of 5% that was set beforehand, as do its trends."], "members": [{"member": "WO2", "note": "In ωB97M-V, WO2 is a mixture of spins (⟨S²⟩ is 0.44, against 0.00 for a pure singlet), and no energy is corrected for that.", "ωB97M-V": 8.89, "PBE0-D3(BJ)": 8.78, "r²SCAN-D4": 8.73, "B2GP-PLYP-D3(BJ)": 8.66, "CCSD(T)": 8.68}, {"member": "WO2(OMe)", "ωB97M-V": 9.42, "PBE0-D3(BJ)": 9.37, "r²SCAN-D4": 9.3, "B2GP-PLYP-D3(BJ)": 9.1, "CCSD(T)": 9.22}, {"member": "WO2(OMe)2", "note": "In the reference determinant of B2GP-PLYP-D3(BJ), WO2(OMe)2⁺ at the neutral's structure is a mixture of spins (⟨S²⟩ is 0.91, against 0.75 for a pure doublet), which makes B2GP-PLYP-D3(BJ) less sure.", "ωB97M-V": 10.7, "PBE0-D3(BJ)": 10.45, "r²SCAN-D4": 10.13, "B2GP-PLYP-D3(BJ)": 10.95, "CCSD(T)": 10.75}], "agreement": {"margin": 0.05, "all methods": {"on_each_member's_sign": {"agree": 3, "disagree": 0}, "on_each_pair's_order": {"agree": 3, "disagree": 0}}, "PBE0-D3(BJ) against ωB97M-V": {"on_each_member's_sign": {"agree": 3, "disagree": 0}, "on_each_pair's_order": {"agree": 3, "disagree": 0}, "mean_difference": -0.137, "mean_absolute_difference_as_percent_of_the_mean_size": 1.4, "mean_absolute_difference_in_changes_between_members_as_percent_of_their_mean_size": 11.0}, "r²SCAN-D4 against ωB97M-V": {"on_each_member's_sign": {"agree": 3, "disagree": 0}, "on_each_pair's_order": {"agree": 3, "disagree": 0}, "mean_difference": -0.283, "mean_absolute_difference_as_percent_of_the_mean_size": 2.9, "mean_absolute_difference_in_changes_between_members_as_percent_of_their_mean_size": 24.9}, "B2GP-PLYP-D3(BJ) against ωB97M-V": {"on_each_member's_sign": {"agree": 3, "disagree": 0}, "on_each_pair's_order": {"agree": 3, "disagree": 0}, "mean_difference": -0.1, "mean_absolute_difference_as_percent_of_the_mean_size": 2.8, "mean_absolute_difference_in_changes_between_members_as_percent_of_their_mean_size": 31.5}, "CCSD(T) against ωB97M-V": {"on_each_member's_sign": {"agree": 3, "disagree": 0}, "on_each_pair's_order": {"agree": 3, "disagree": 0}, "mean_difference": -0.12, "mean_absolute_difference_as_percent_of_the_mean_size": 1.6, "mean_absolute_difference_in_changes_between_members_as_percent_of_their_mean_size": 14.4}}}, {"quantity": "the adiabatic ionisation energy, in eV", "methods_and_checks": ["Single points in PySCF, in a triple-zeta basis with diffuse functions (quadruple zeta for CCSD(T)), on ωB97X-D3(BJ) structures, with a shared spin–orbit shift and, unless the value is vertical, zero-point energy. A member may never have been made. Each ion has the lowest form that any start reached. Other isomers weren't searched for, and may lie lower. The check that follows covers only the members that are marked as within it. On 23 measured adiabatic ionisation energies of transition metals' compounds (small oxides, carbonyls, Cp compounds and three monofluorides), ωB97M-V is off by a mean of 0.22 eV (2.9%), which passes the limit of 5% that was set beforehand, as do its trends."], "members": [{"member": "WO2", "note": "In ωB97M-V, WO2 is a mixture of spins (⟨S²⟩ is 0.44, against 0.00 for a pure singlet), and no energy is corrected for that.", "ωB97M-V": 8.83, "PBE0-D3(BJ)": 8.71, "r²SCAN-D4": 8.69, "B2GP-PLYP-D3(BJ)": 8.59, "CCSD(T)": 8.68}, {"member": "WO2(OMe)", "ωB97M-V": 8.85, "PBE0-D3(BJ)": 8.72, "r²SCAN-D4": 8.64, "B2GP-PLYP-D3(BJ)": 8.5, "CCSD(T)": 8.67}, {"member": "WO2(OMe)2", "ωB97M-V": 10.04, "PBE0-D3(BJ)": 9.91, "r²SCAN-D4": 9.84, "B2GP-PLYP-D3(BJ)": 10.15, "CCSD(T)": 10.15}], "agreement": {"margin": 0.05, "all methods": {"on_each_member's_sign": {"agree": 3, "disagree": 0}, "on_each_pair's_order": {"agree": 2, "disagree": 0, "too_close_to_tell": 1}}, "PBE0-D3(BJ) against ωB97M-V": {"on_each_member's_sign": {"agree": 3, "disagree": 0}, "on_each_pair's_order": {"agree": 2, "disagree": 0, "too_close_to_tell": 1}, "mean_difference": -0.127, "mean_absolute_difference_as_percent_of_the_mean_size": 1.4, "mean_absolute_difference_in_changes_between_members_as_percent_of_their_mean_size": 0.8}, "r²SCAN-D4 against ωB97M-V": {"on_each_member's_sign": {"agree": 3, "disagree": 0}, "on_each_pair's_order": {"agree": 2, "disagree": 0, "too_close_to_tell": 1}, "mean_difference": -0.183, "mean_absolute_difference_as_percent_of_the_mean_size": 2.0, "mean_absolute_difference_in_changes_between_members_as_percent_of_their_mean_size": 5.8}, "B2GP-PLYP-D3(BJ) against ωB97M-V": {"on_each_member's_sign": {"agree": 3, "disagree": 0}, "on_each_pair's_order": {"agree": 2, "disagree": 0, "too_close_to_tell": 1}, "mean_difference": -0.16, "mean_absolute_difference_as_percent_of_the_mean_size": 2.5, "mean_absolute_difference_in_changes_between_members_as_percent_of_their_mean_size": 38.0}, "CCSD(T) against ωB97M-V": {"on_each_member's_sign": {"agree": 3, "disagree": 0}, "on_each_pair's_order": {"agree": 2, "disagree": 0, "too_close_to_tell": 1}, "mean_difference": -0.0733, "mean_absolute_difference_as_percent_of_the_mean_size": 1.6, "mean_absolute_difference_in_changes_between_members_as_percent_of_their_mean_size": 24.0}}}, {"quantity": "the adiabatic electron affinity, in eV", "methods_and_checks": ["Single points in PySCF, in a triple-zeta basis with diffuse functions (quadruple zeta for CCSD(T)), on ωB97X-D3(BJ) structures, with a shared spin–orbit shift and, unless the value is vertical, zero-point energy. A member may never have been made. Each ion has the lowest form that any start reached. Other isomers weren't searched for, and may lie lower. The check that follows covers only the members that are marked as within it. On 36 measured adiabatic electron affinities of transition metals' compounds (mostly oxides and carbonyls, with only two halides), ωB97M-V is off by a mean of 0.20 eV (9.8%), which passes the limit of 12% that was set beforehand, as do its trends."], "members": [{"member": "WO2", "note": "It's within the check. In ωB97M-V, WO2 is a mixture of spins (⟨S²⟩ is 0.44, against 0.00 for a pure singlet), and no energy is corrected for that. In the reference determinant of CCSD(T), WO2⁻ is a mixture of spins (⟨S²⟩ is 1.09, against 0.75 for a pure doublet), which makes CCSD(T) and B2GP-PLYP-D3(BJ) less sure.", "ωB97M-V": 2.18, "PBE0-D3(BJ)": 2.09, "r²SCAN-D4": 2.1, "B2GP-PLYP-D3(BJ)": 1.96, "CCSD(T)": 2.07}, {"member": "WO2(OMe)", "ωB97M-V": 2.1, "PBE0-D3(BJ)": 1.92, "r²SCAN-D4": 1.84, "B2GP-PLYP-D3(BJ)": 1.98, "CCSD(T)": 2.1}, {"member": "WO2(OMe)2", "ωB97M-V": 0.96, "PBE0-D3(BJ)": 0.8, "r²SCAN-D4": 0.73, "B2GP-PLYP-D3(BJ)": 0.66, "CCSD(T)": 0.85}], "agreement": {"margin": 0.05, "all methods": {"on_each_member's_sign": {"agree": 3, "disagree": 0}, "on_each_pair's_order": {"agree": 2, "disagree": 0, "too_close_to_tell": 1}}, "PBE0-D3(BJ) against ωB97M-V": {"on_each_member's_sign": {"agree": 3, "disagree": 0}, "on_each_pair's_order": {"agree": 3, "disagree": 0}, "mean_difference": -0.143, "mean_absolute_difference_as_percent_of_the_mean_size": 8.2, "mean_absolute_difference_in_changes_between_members_as_percent_of_their_mean_size": 7.4}, "r²SCAN-D4 against ωB97M-V": {"on_each_member's_sign": {"agree": 3, "disagree": 0}, "on_each_pair's_order": {"agree": 3, "disagree": 0}, "mean_difference": -0.19, "mean_absolute_difference_as_percent_of_the_mean_size": 10.9, "mean_absolute_difference_in_changes_between_members_as_percent_of_their_mean_size": 14.8}, "B2GP-PLYP-D3(BJ) against ωB97M-V": {"on_each_member's_sign": {"agree": 3, "disagree": 0}, "on_each_pair's_order": {"agree": 2, "disagree": 0, "too_close_to_tell": 1}, "mean_difference": -0.213, "mean_absolute_difference_as_percent_of_the_mean_size": 12.2, "mean_absolute_difference_in_changes_between_members_as_percent_of_their_mean_size": 14.8}, "CCSD(T) against ωB97M-V": {"on_each_member's_sign": {"agree": 3, "disagree": 0}, "on_each_pair's_order": {"agree": 2, "disagree": 0, "too_close_to_tell": 1}, "mean_difference": -0.0733, "mean_absolute_difference_as_percent_of_the_mean_size": 4.2, "mean_absolute_difference_in_changes_between_members_as_percent_of_their_mean_size": 9.0}}}, {"quantity": "the peak of the total cross section for ionisation by electrons, in Å²", "methods_and_checks": ["The binary-encounter-Bethe (BEB) model, on PySCF's Hartree–Fock orbitals with its threshold moved to DFT's ionisation energy, or on G₀W₀'s levels from ωB97X-D3(BJ). Both have core potentials beyond Ne. On 1 measured peak cross section of a transition metal's compound, BEB on Hartree–Fock's levels is off by 0.30 Å² (2.0%), but that is too few to judge."], "members": [{"member": "WO2", "note": "In ωB97M-V, WO2 is a mixture of spins (⟨S²⟩ is 0.44, against 0.00 for a pure singlet), and no energy is corrected for that.", "BEB on Hartree–Fock's levels": 7.25, "BEB on G₀W₀'s levels": 8.22}, {"member": "WO2(OMe)", "BEB on Hartree–Fock's levels": 10.4, "BEB on G₀W₀'s levels": 12.4}, {"member": "WO2(OMe)2", "BEB on Hartree–Fock's levels": 14.2, "BEB on G₀W₀'s levels": 16.9}], "agreement": {"BEB on G₀W₀'s levels against BEB on Hartree–Fock's levels": {"on_each_member's_sign": {"agree": 3, "disagree": 0}, "on_each_pair's_order": {"agree": 3, "disagree": 0}, "mean_difference": 1.89, "mean_absolute_difference_as_percent_of_the_mean_size": 17.8, "mean_absolute_difference_in_changes_between_members_as_percent_of_their_mean_size": 24.9}}}, {"quantity": "the mean static electronic polarisability, in Å³", "methods_and_checks": ["ωB97M-V without its VV10 term, in PySCF, with all electrons in x2c-TZVPPall and diffuse functions. The polarisability is the electronic part alone, from the dipole in small static fields. The check that follows covers only the members that are marked as within it. On 16 measured polarisabilities (of hydrides, halides, three metallocenes and OsO4), ωB97M-V is off by a mean of 0.31 Å³ (3.6%), which passes the limit of 6% that was set beforehand, as do its trends."], "members": [{"member": "WO2", "note": "In ωB97M-V, WO2 is a mixture of spins (⟨S²⟩ is 0.44, against 0.00 for a pure singlet), and no energy is corrected for that.", "ωB97M-V": 8.46}, {"member": "WO2(OMe)", "ωB97M-V": 9.3}, {"member": "WO2(OMe)2", "ωB97M-V": 11.8}]}]}